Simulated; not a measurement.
{"formula": "C26H34I2N6Ni", "space_group": "P-1", "property": "effective masses", "method": {"name": "r²SCAN+rVV10 without spin–orbit coupling or phonons, as the bare bands' conductivity masses, averaged over each edge's carriers at 300 K", "program": "The DFT code and BoltzTraP2 26.3.1"}, "notes": ["A carrier's mass is the harmonic mean over directions.", "The distance to the next band is the least at one k-point, among the states within 0.1 eV of the edge.", "A density-of-states mass gives the effective density of states at 300 K, and can lie under the conductivity mass where a band isn't parabolic.", "Spin–orbit coupling on its heavy atoms can change the masses markedly.", "Values are capped at 50 mₑ. A heavier mass is only rough, and the interpolation's noise can make it far too light.", "Coordinates of k are in the reciprocal axes of the conventional cell.", "The remaining notes are on the crystal's structure and ground state.", "In a crystal of molecules, the gap in r²SCAN+rVV10 was typically 35 to 45% narrower than by G₀W₀ in our tests."], "caution": "Some of these results are doubtful; see the notes after them.", "values": {"electron_mass_mₑ": 9.2, "electron_masses_by_direction_mₑ": {"at 7° from a": 3.9, "at 15° from [1−1−1]": 24, "at 19° from [1−11]": 37}, "electron_density_of_states_mass_mₑ": 7.8, "effective_density_of_conduction_states_at_300_K_per_cm3": 5.4e+20, "conduction_bottom_at": "near k = (0.06, −0.19, 0.08)", "distance_to_the_next_conduction_band_eV": 0.03, "hole_mass_mₑ": 41, "hole_masses_by_direction_mₑ": {"along a": 14, "at 23° from the normal to the ac plane": "over 50", "at 10° from the normal to the ab plane": "over 50"}, "hole_density_of_states_mass_mₑ": 16, "effective_density_of_valence_states_at_300_K_per_cm3": 1.5e+21, "valence_top_at": "zone-boundary point k = (0.5, 0, −0.5)", "distance_to_the_next_valence_band_eV": 0.01}, "structure": {"cell": {"a": 8.664, "b": 9.575, "c": 9.348, "alpha": 77.95, "beta": 89.49, "gamma": 64.9}, "sites": [["N", "2i", 0.2609, 0.7069, 0.1659], ["N", "2i", 0.3036, 0.5241, 0.0613], ["N", "2i", 0.3541, 0.5526, 0.1797], ["H", "2i", 0.0667, 0.09, 0.4999], ["H", "2i", 0.0614, 0.5429, 0.3239], ["H", "2i", 0.0877, 0.4357, 0.9049], ["H", "2i", 0.0879, 0.8884, 0.7333], ["H", "2i", 0.1418, 0.3044, 0.5285], ["H", "2i", 0.1748, 0.8945, 0.2641], ["H", "2i", 0.2672, 0.7057, 0.3871], ["H", "2i", 0.3065, 0.2995, 0.0926], ["H", "2i", 0.3514, 0.7671, 0.5824], ["H", "2i", 0.3585, 0.9902, 0.3857], ["H", "2i", 0.3858, 0.3626, 0.9276], ["H", "2i", 0.4187, 0.1104, 0.605], ["H", "2i", 0.4258, 0.3389, 0.4173], ["H", "2i", 0.4612, 0.8535, 0.1808], ["H", "2i", 0.4432, 0.3313, 0.6913], ["H", "2i", 0.4883, 0.8392, 0.6436], ["H", "2i", 0.5099, 0.3029, 0.0994], ["Ni", "1a", 0, 0, 0], ["C", "2i", 0.0321, 0.1935, 0.4103], ["C", "2i", 0.0297, 0.4475, 0.3127], ["C", "2i", 0.0561, 0.5402, 0.8175], ["C", "2i", 0.0529, 0.7954, 0.7197], ["C", "2i", 0.0745, 0.3145, 0.4269], ["C", "2i", 0.098, 0.6619, 0.8356], ["C", "2i", 0.1516, 0.7823, 0.0418], ["C", "2i", 0.1812, 0.6577, 0.9724], ["C", "2i", 0.2816, 0.7768, 0.2847], ["C", "2i", 0.3814, 0.3616, 0.0439], ["C", "2i", 0.4513, 0.7881, 0.2886], ["C", "2i", 0.465, 0.8716, 0.4067], ["C", "2i", 0.4696, 0.7801, 0.5619], ["I", "2i", 0.2263, 0.0708, 0.8847]], "relaxed_in": "r²SCAN+rVV10", "starting_structure": "a measured one from the Crystallography Open Database"}, "ground_state": {"method": "r²SCAN+rVV10", "program": "dft", "energy_above_hull_meV_per_atom": 194, "magnetic_order": "none"}, "notes_on_the_results": {"notes": ["Holes, whose edge lies at the zone-boundary point k = (0.5, 0, −0.5): 13.9 mₑ along a, 880 at 23° from the normal to the ac plane and 1900 at 10° from the normal to the ab plane, with a harmonic mean of 40.8. Their density-of-states mass, with all bands and valleys, is 15.5 mₑ. At the edge's own wavevector, the next band lies 0.06 eV lower. Among the states within 0.1 eV of the edge, that vertical distance falls to about 0.01 eV.", "HSE06 puts the conduction bottom at zone-boundary point k = (0, 0.5, 0), so the electrons' masses may differ from these."], "on_the_method": {"known_error": "We have no test on crystals of molecules or on bands as narrow as its electrons' and holes', whose masses depend strongly on the functional, and whose real carriers often hop as small polarons."}}, "run_times": {"this_property": ["r²SCAN+rVV10 single point with band energies, 5 runs (69 atoms, 18 k-points): from 14 s (bands at 1 k-point) to 68 s (bands at 235 k-points) on 16 vCPUs (Intel Xeon), summing to 4.0 min.", "BoltzTraP2, band interpolation and Boltzmann transport (69 atoms, 5 bands, 246 irreducible k-points): 3 s on 4 vCPUs (AMD EPYC).", "Together these used 64 vCPU-minutes."]}}